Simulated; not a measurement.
{"formula": "Ba3NBr3", "space_group": "C2/m", "property": "lattice thermal conductivity", "of": {"temperature_K": 300}, "method": {"name": "harmonic phonons by finite displacements in r²SCAN+rVV10", "program": "Our DFT code for the forces and phonopy 4.13 for the interpolation, with our own scripts for the force constants and sums", "known_error": "In our tests of r²SCAN, 11 of 136 crystals with a measured structure had an imaginary mode, and in 7 crystals whose lowest mode was at 20i to 73i cm⁻¹, VASP's lay within 9 cm⁻¹ of it."}, "notes": ["Wavevectors q are in the reciprocal axes of the conventional cell. After ≡ comes the shortest equivalent one.", "The remaining notes are on the crystal's structure and ground state.", "The gap in r²SCAN+rVV10 is typically 20 to 30% too narrow, by our tests."], "caution": "Some of these results are doubtful; see the notes after them.", "values": {"conductivity_W_per_m_K": null}, "structure": {"cell": {"a": 9.061, "b": 13.647, "c": 8.1, "beta": 101.88}, "sites": [["Ba", "4i", 0.1044, 0, 0.3297], ["Ba", "8j", 0.2042, 0.3563, 0.2245], ["N", "4i", 0.174, 0, 0.6506], ["Br", "4g", 0, 0.166, 0], ["Br", "4h", 0, 0.2557, 0.5], ["Br", "4i", 0.3895, 0, 0.1463]], "relaxed_in": "r²SCAN+rVV10", "starting_structure": "a calculated one from the Open Quantum Materials Database"}, "ground_state": {"method": "r²SCAN+rVV10", "program": "our DFT code", "energy_above_hull_meV_per_atom": 7, "magnetic_order": "none"}, "notes_on_the_results": {"notes": ["No conductivity was calculated, since the Boltzmann equation needs every phonon to be real.", "There are imaginary modes at 3 of the 6 wavevectors that were calculated. The lowest calculated mode is 17i cm⁻¹ at the zone-boundary point q = (1, 0, 0) ≡ (0, 1, 0). It has 51% of its kinetic energy on Ba and 48% on Br. Br moves furthest. So the crystal would probably distort at 0 K, unless zero-point motion prevents it. Heat can make such a structure stable, which harmonic phonons can't show."]}, "run_times": {"this_property": ["Our DFT code, r²SCAN+rVV10 single point, 106 runs: from 13 s (14 atoms, 4×4×4 k-mesh) to 66 s (28 atoms, 32 k-points) on 16 vCPUs, summing to 65 min.", "Our DFT code, r²SCAN DFPT permittivity and Born charges with their ground state (14 atoms, 36 k-points, further k-points of its own for the field's response): 31 s on 16 vCPUs (Intel Xeon).", "phonopy, phonon spectrum and thermal properties from given force constants (14 atoms): 5 s on 4 vCPUs (AMD EPYC).", "phonopy, phonon density of states from given force constants (14 atoms): 3 s on 4 vCPUs (AMD EPYC).", "Together these used 18 vCPU-hours."]}}